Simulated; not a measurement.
{"formula": "LaIrO3", "space_group": "Pnma", "property": "Seebeck coefficient against doping and temperature", "of": {"carriers": "electrons"}, "method": {"name": "Boltzmann equation at a constant relaxation time, on r²SCAN's bands with spin–orbit coupling", "program": "The DFT code and BoltzTraP2 26.3.1", "known_error": "In our only tests with gaps over 1 eV in r²SCAN, on three oxides and TiCoSb, whose gaps reach 2.2 eV, it fell short of all 14 measured coefficients, typically by a third."}, "notes": ["BoltzTraP2 interpolated the bands from 199 k-points that symmetry leaves distinct, and misses further points near the edges by about 1 meV.", "Each mass is that of one parabolic band with as many electrons and the same conductivity or Seebeck coefficient. Those are of the electrons alone, and count the undoped crystal's own among them.", "The values without an axis are for grains of all orientations side by side.", "While one sign of carrier conducts, the coefficient depends on how the relaxation time changes with energy, and not on its length. The second set of values has scattering in proportion to the density of states, which in doped crystals missed measurements by more, nearly always falling short, and sometimes had the wrong sign.", "Doping only moves the Fermi level in the static crystal's bands, which is crude at 10²¹ per cm³. Phonon drag and polarons are left out, and whether the crystal can be so doped or so heated isn't calculated.", "The remaining notes are on the crystal's structure and ground state.", "In our tests on compounds of Rh, Ir, Pd, Pt or Au with oxygen or a halogen, the gap in r²SCAN was typically 30 to 50% narrower than HSE06's, which may itself be too wide."], "caution": "Some of these results are doubtful; see the notes after them.", "structure": {"cell": {"a": 5.897, "b": 7.928, "c": 5.446}, "sites": [["La", "4c", 0.0715, 0.25, 0.4775], ["Ir", "4a", 0, 0, 0], ["O", "4c", 0.4703, 0.25, 0.6044], ["O", "8d", 0.1978, 0.5509, 0.6866]], "relaxed_in": "r²SCAN", "starting_structure": "a calculated one from the Alexandria database"}, "values": {"net_doping_per_cm3": [1e+18, 1e+19, 1e+20, 1e+21], "seebeck_coefficient_microvolt_per_K": {"300 K": [-665, -468, -279, -132], "600 K": [-790, -593, -397, -214], "900 K": [-409, -632, -452, -259]}, "seebeck_coefficient_with_scattering_by_density_of_states_microvolt_per_K": {"300 K": [-568, -371, -187, -71], "600 K": [-702, -506, -312, -155], "900 K": [-195, -564, -397, -221]}, "seebeck_coefficient_by_axis_microvolt_per_K": {"a": {"300 K": [-666, -469, -279, -129], "600 K": [-787, -590, -393, -210], "900 K": [-569, -635, -447, -254]}, "b": {"300 K": [-601, -405, -226, -201], "600 K": [-840, -650, -457, -287], "900 K": [228, -618, -519, -323]}, "c": {"300 K": [-673, -475, -285, -129], "600 K": [-786, -588, -392, -206], "900 K": [-567, -631, -443, -249]}}, "conductivity_over_relaxation_time_1e18_per_ohm_m_s": {"300 K": [0.012, 0.12, 1.1, 11], "600 K": [0.011, 0.11, 1.1, 11], "900 K": [0.027, 0.12, 1.1, 11]}, "conductivity_over_relaxation_time_by_axis_1e18_per_ohm_m_s": {"a": {"300 K": [0.017, 0.17, 1.7, 16], "600 K": [0.016, 0.16, 1.6, 16], "900 K": [0.034, 0.16, 1.6, 16]}, "b": {"300 K": [0.0023, 0.023, 0.2, 1.3], "600 K": [0.0022, 0.022, 0.22, 2.4], "900 K": [0.016, 0.033, 0.31, 3.3]}, "c": {"300 K": [0.015, 0.15, 1.5, 15], "600 K": [0.015, 0.15, 1.5, 15], "900 K": [0.031, 0.15, 1.5, 15]}}, "undoped_seebeck_coefficient_microvolt_per_K": {"600 K": -120, "900 K": -171}, "undoped_seebeck_coefficient_with_scattering_by_density_of_states_microvolt_per_K": {"600 K": 184, "900 K": 54}, "undoped_seebeck_coefficient_by_axis_microvolt_per_K": {"a": {"600 K": -497, "900 K": -407}, "b": {"600 K": 772, "900 K": 442}, "c": {"600 K": -442, "900 K": -406}}, "undoped_conductivity_over_relaxation_time_1e18_per_ohm_m_s": {"600 K": 0.00044, "900 K": 0.024}, "undoped_conductivity_over_relaxation_time_by_axis_1e18_per_ohm_m_s": {"a": {"600 K": 0.00048, "900 K": 0.027}, "b": {"600 K": 0.00037, "900 K": 0.02}, "c": {"600 K": 0.00047, "900 K": 0.025}}, "undoped_carriers_of_each_sign_per_cm3": {"600 K": 2.1e+16, "900 K": 1.2e+18}, "fermi_level_above_the_conduction_band_bottom_eV": {"300 K": [-0.13, -0.07, 0.0, 0.09], "600 K": [-0.32, -0.2, -0.08, 0.06], "900 K": [-0.5, -0.36, -0.18, 0.01]}, "conductivity_mass_in_electron_masses": {"300 K": [2.4, 2.4, 2.5, 2.6], "600 K": [2.5, 2.5, 2.5, 2.5], "900 K": [2.5, 2.5, 2.5, 2.5]}, "seebeck_mass_in_electron_masses": {"300 K": [3.8, 3.8, 4.0, 5.1], "600 K": [5.0, 5.0, 5.1, 5.4], "900 K": [5.2, 5.2, 5.2, 5.2]}, "highest_power_factor_over_relaxation_time_1e10_W_per_m_K2_s": {"300 K": 19, "600 K": 51, "900 K": 76}, "doping_at_that_power_factor_per_cm3": {"300 K": 1e+21, "600 K": 1e+21, "900 K": 1e+21}, "seebeck_coefficient_at_that_power_factor_microvolt_per_K": {"300 K": -132, "600 K": -214, "900 K": -259}, "gap_of_these_bands_eV": 1.02}, "ground_state": {"method": "r²SCAN", "program": "dft", "energy_above_hull_meV_per_atom": 75, "magnetic_order": "none"}, "notes_on_the_results": {"notes": ["The undoped crystal's own electrons and holes change the coefficient by 10 μV/K or more up to 10¹⁹ per cm³ at 900 K, and the second set's often at heavier doping and lower temperature too. Those values hang on the gap, and on giving electrons and holes the same relaxation time. r²SCAN usually makes a gap too narrow. HSE06 gives these bands a gap of 2.16 eV.", "The bands have a gap of 1.02 eV, against a gap of 1.10 eV without spin–orbit coupling. r²SCAN puts empty f bands too low and filled ones too high, so these results would be unreliable if the narrow f bands of La lay near a band edge, which this calculation doesn't tell.", "Within 0.3 eV of their bottom, the conduction bands have minima at Γ (one valley), at the zone-boundary point k = (0, 0.5, 0) (one valley, 0.06 eV higher), at the zone-boundary point k = (0.5, 0, 0.5) (one valley, 0.17 eV higher) and at Γ (one valley, 0.26 eV higher). Here k is in the reciprocal axes of the conventional cell. Valleys with a barrier of under 15 meV between them count as one.", "The undoped values hang on the gap, and the coefficient above all on the assumption that electrons and holes have the same relaxation time. At 600 and 900 K the two sets disagree even in its sign, so the bands alone don't settle it. At 600 K they hold only for a perfect crystal, since a real one's defects can outnumber so few carriers. At 300 K the gap is too wide for the sums to give them.", "The highest power factor is sought among the dopings of 10¹⁷ to 10²¹ per cm³ that give the coefficient the carriers' own sign, and leave the Fermi level within 0.5 eV of the gap. At 300, 600 and 900 K it is still rising at one of those limits."]}, "run_times": {"this_property": ["r²SCAN+SOC single point with band energies, 2 runs (20 atoms, 36 k-points): 31 s (bands at 36 k-points) and 77 s (bands at 191 k-points) on 16 vCPUs (AMD EPYC).", "BoltzTraP2, band interpolation and Boltzmann transport (20 atoms, 13 bands, 199 irreducible k-points): 6 s on 4 vCPUs (AMD EPYC).", "BoltzTraP2, band interpolation and search for valleys (20 atoms, 13 bands, 199 irreducible k-points): 3 s on 4 vCPUs (AMD EPYC).", "Together these used 29 vCPU-minutes."]}}